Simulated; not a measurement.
{"formula": "Y6MnSi2S14", "space_group": "P3", "property": "altermagnetism and spin splitting", "method": {"name": "r²SCAN", "program": "dft", "known_error": "Its classing of a given order agreed with a second analysis for all 137 antiferromagnets in our tests, so it is as sure as the calculated order and structure."}, "notes": ["The remaining notes are on the crystal's structure and ground state.", "r²SCAN can choose the wrong magnetic order, or give one to a crystal that really has none."], "caution": "The crystal's structure or ground state is in some doubt; see the notes after the results.", "values": {"is_altermagnet": false, "largest_spin_moment_within_a_sphere_μB": 4.25}, "structure": {"cell": {"a": 9.864, "c": 5.675}, "sites": [["Y", "3d", 0.1296, 0.3573, 0], ["Y", "3d", 0.3586, 0.229, 0.5053], ["Mn", "1a", 0, 0, 0.2815], ["Si", "1b", "1/3", "2/3", 0.4115], ["Si", "1c", "2/3", "1/3", 0.9192], ["S", "1b", "1/3", "2/3", 0.7812], ["S", "1c", "2/3", "1/3", 0.2883], ["S", "3d", 0.0909, 0.2503, 0.527], ["S", "3d", 0.1066, 0.5841, 0.2637], ["S", "3d", 0.2498, 0.1569, 0.0433], ["S", "3d", 0.5222, 0.1069, 0.77]], "relaxed_in": "r²SCAN", "starting_structure": "a calculated one from the Materials Project"}, "ground_state": {"method": "r²SCAN", "program": "dft", "energy_above_hull_meV_per_atom": 0, "magnetic_order": "antiferromagnetic"}, "notes_on_the_results": {"notes": ["In the calculated order, spins are opposed in all of the Mn–Mn pairs at 5.68 Å. The real crystal's pattern can be another.", "It isn't an altermagnet, since a translation takes one spin's atoms to the other's, which makes the two spins' bands the same at every k-point. None of the orders that were searched is one.", "The remaining notes are on the crystal's structure and ground state.", "Without a U, the gap in r²SCAN of a compound with moments on an open d shell can be several times too narrow."]}}